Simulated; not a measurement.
{"formula": "CrSiTe3", "space_group": "R-3", "property": "phonon spectrum", "method": {"name": "harmonic phonons by finite displacements in r²SCAN+rVV10", "program": "The DFT code for the forces and phonopy 4.13 for the interpolation, with our own scripts for the force constants and sums", "known_error": "In our tests of r²SCAN on magnetic insulators, mostly with a U, the highest optical frequency at Γ, without any longitudinal shift, was typically 1% from the measured one and at worst 35% (17 crystals), and the entropy, which lacks the spins' part, up to 22% too low (4)."}, "notes": ["The force constants are from frozen waves at 4 distinct wavevectors, on a superlattice that is at least 13 Å across.", "The LO–TO splitting is from Born charges and ε∞ found by perturbation theory with PBEsol+U, on the crystal as relaxed in PBEsol+U, with a U of 2.8 eV on Cr, so the longitudinal modes and the highest frequency are less sure than the rest.", "The sums over the modes are given whether or not the crystal survives to each temperature, and leave out anharmonicity, thermal expansion and the spins' part.", "An instability between the calculated wavevectors could be missed, as could a weak one to a uniform strain.", "The Debye temperature is that of a Debye spectrum with the same mean frequency, and can lie far from the usual one, which rests on the sound waves.", "The dispersion's lines are in the reciprocal axes of the conventional cell, and run from Γ up to the wave that doubles the primitive cell. A point with * is interpolated, which is least sure for the lowest branches, and can make a real mode imaginary. At ζ = 0 the longitudinal modes have their shift for that direction.", "Wavevectors q are in the reciprocal axes of the conventional cell.", "The values leave out spin–orbit coupling.", "The remaining notes are on the crystal's structure and ground state.", "Without a U, the gap in r²SCAN+rVV10 of a compound with moments on an open d shell can be several times too narrow.", "With spin–orbit coupling a gap in r²SCAN+rVV10 is usually too narrow, so it needn't be nearer the real one than the gap without.", "r²SCAN+rVV10 can choose the wrong magnetic order, or give one to a crystal that really has none."], "values": {"has_imaginary_modes": false, "highest_frequency_cm-1": 516, "optical_frequencies_at_gamma_cm-1": [81, 88, 88, 91, 91, 92, 92, 96, 111, 112, 112, 116, 119, 119, 148, 201, 213, 213, 213, 218, 218, 249, 358, 358, 364, 364, 515], "frequencies_at_zone_boundary_cm-1": {"q = (0, 0, 3/2)": [20, 20, 37, 77, 86, 86, 88, 88, 92, 92, 93, 110, 112, 113, 113, 120, 120, 149, 200, 213, 213, 213, 218, 218, 250, 358, 358, 364, 364, 516], "q = (1/2, 0, 1/2)": [48, 51, 70, 71, 74, 75, 82, 84, 99, 101, 104, 104, 108, 109, 112, 113, 118, 149, 203, 209, 210, 220, 222, 222, 234, 359, 366, 368, 370, 515], "q = (0, 1/2, 1)": [48, 54, 69, 74, 75, 78, 81, 83, 97, 99, 100, 102, 107, 110, 113, 115, 118, 149, 204, 209, 210, 219, 222, 222, 234, 360, 365, 366, 369, 515]}, "dispersion_cm-1": {"(ζ, 0, 0)": {"ζ = 0": [0, 0, 0, 81, 88, 88, 91, 92, 92, 92, 96, 111, 111, 112, 116, 119, 119, 148, 201, 213, 213, 214, 219, 219, 249, 358, 358, 364, 368, 515], "ζ = 3/4*": [31, 43, 55, 69, 80, 87, 88, 92, 95, 98, 101, 102, 105, 109, 111, 113, 122, 149, 201, 211, 212, 216, 219, 224, 241, 358, 362, 365, 368, 515], "ζ = 3/2": [48, 54, 69, 74, 75, 78, 81, 83, 97, 99, 100, 102, 107, 110, 113, 115, 118, 149, 204, 209, 210, 219, 222, 222, 234, 360, 365, 366, 369, 515]}, "(ζ, ζ, 0)": {"ζ = 0": [0, 0, 0, 81, 88, 88, 91, 92, 92, 92, 96, 111, 111, 112, 116, 119, 119, 148, 201, 213, 213, 214, 219, 219, 249, 358, 358, 364, 368, 515], "ζ = 1/3*": [55, 59, 66, 69, 69, 70, 86, 89, 94, 95, 96, 103, 113, 115, 116, 116, 118, 146, 205, 208, 213, 213, 221, 222, 237, 363, 364, 368, 368, 515], "ζ = 1/2": [48, 54, 69, 74, 75, 78, 81, 83, 97, 99, 100, 102, 107, 110, 113, 115, 118, 149, 204, 209, 210, 219, 222, 222, 234, 360, 365, 366, 369, 515]}, "(0, 0, ζ)": {"ζ = 0": [0, 0, 0, 81, 88, 88, 91, 91, 92, 92, 96, 111, 111, 111, 116, 119, 119, 148, 201, 213, 213, 213, 219, 219, 249, 358, 358, 364, 364, 515], "ζ = 3/4*": [14, 14, 25, 79, 87, 87, 89, 89, 93, 93, 94, 111, 112, 112, 113, 119, 119, 148, 200, 213, 213, 213, 218, 218, 250, 358, 358, 364, 364, 515], "ζ = 3/2": [20, 20, 37, 77, 86, 86, 88, 88, 92, 92, 93, 110, 112, 113, 113, 120, 120, 149, 200, 213, 213, 213, 218, 218, 250, 358, 358, 364, 364, 516]}}, "density_of_states": {"bin_width_cm-1": 40, "percent_of_modes": [3, 15, 37, 5, 0, 22, 1, 0, 3, 11, 0, 0, 3]}, "mean_frequency_cm-1": 172, "mean_frequency_by_element_cm-1": {"Cr": 200, "Si": 336, "Te": 108}, "debye_temperature_of_the_mean_frequency_K": 330, "widest_gap_cm-1": 145, "branch_groups": [{"branches": 17, "range_cm-1": [0, 122], "kinetic_energy_percent": {"Te": 91}}, {"branches": 1, "range_cm-1": [146, 150], "kinetic_energy_percent": {"Te": 99}}, {"branches": 6, "range_cm-1": [200, 226], "kinetic_energy_percent": {"Cr": 77, "Te": 15}}, {"branches": 1, "range_cm-1": [234, 250], "kinetic_energy_percent": {"Cr": 58, "Si": 25, "Te": 17}}, {"branches": 4, "range_cm-1": [358, 370], "kinetic_energy_percent": {"Si": 89, "Te": 11}}, {"branches": 1, "range_cm-1": [515, 516], "kinetic_energy_percent": {"Si": 99}}], "zero_point_energy_meV_per_atom": 31.9, "vibrational_free_energy_meV_per_atom": {"50 K": 31, "100 K": 26, "200 K": 4, "298 K": -28, "600 K": -170, "1000 K": -416}, "vibrational_entropy_J_per_K_mol_atoms": {"50 K": 5.2, "100 K": 13.9, "200 K": 27.1, "298 K": 36.0, "600 K": 52.7, "1000 K": 65.3}, "isochoric_heat_capacity_J_per_K_mol_atoms": {"50 K": 9.1, "100 K": 16.1, "200 K": 21.4, "298 K": 23.1, "600 K": 24.4, "1000 K": 24.8}, "isochoric_specific_heat_at_298_K_J_per_g_K": 0.25, "mean_on_site_force_constant_N_per_m": {"Cr": 131, "Si": 213, "Te": 111}, "rms_displacement_along_one_axis_at_298_K_Å": {"Cr": 0.1, "Si": 0.106, "Te": 0.104}, "rms_displacement_along_one_axis_at_0_K_Å": {"Cr": 0.045, "Si": 0.051, "Te": 0.039}, "rms_displacement_by_axis_at_298_K_Å": {"Cr": {"c": 0.122, "perpendicular to c": 0.088}, "Si": {"c": 0.129, "perpendicular to c": 0.092}, "Te": {"c": 0.122, "perpendicular to c": 0.095}}}, "measured": ["Measured: Debye temperature 254 K (trigonal layered van der Waals, calorimetric, low-temperature heat capacity).", "Measured: highest zone-centre phonon 518.4 cm⁻¹ (single crystal, high-resolution Raman).", "Measured: highest zone-centre phonon 518 cm⁻¹ (at a low temperature, by Raman spectroscopy, on a single crystal)."], "structure": {"cell": {"a": 6.81, "c": 20.846}, "sites": [["Cr", "6c", 0, 0, 0.166], ["Si", "6c", 0, 0, 0.4455], ["Te", "18f", 0.0023, 0.3612, 0.4174]], "relaxed_in": "r²SCAN+rVV10", "starting_structure": "a calculated one from the Materials Project"}, "ground_state": {"method": "r²SCAN+rVV10", "program": "dft", "energy_above_hull_meV_per_atom": 0, "magnetic_order": "ferromagnetic"}, "notes_on_the_results": {"notes": ["The optical frequencies at Γ are without the shift of the longitudinal modes, which takes none above the highest.", "The zone's boundary is listed only where a wave doubles the cell. The softest mode there has 82% of its kinetic energy on Te and 12% on Cr, and moves the atoms mostly perpendicular to c.", "The forces are those of its calculated ferromagnetic order at 0 K."]}, "run_times": {"this_property": ["r²SCAN+rVV10 single point, 48 runs (spin-polarised): from 20 s to 3.1 min (both of those: 10 atoms, 200 k-points) on 16 vCPUs, summing to 76 min.", "PBEsol+U single point, 13 runs (10 atoms, spin-polarised): from 6 s (25 k-points, light settings) to 29 s (50 k-points) on 4 vCPUs (AMD EPYC), summing to 3.4 min.", "PBEsol+U search for the lowest filling of the orbitals, 2 runs (10 atoms, 16 k-points, spin-polarised, light settings): 4 to 67 s each on 4 vCPUs (AMD EPYC).", "PBEsol+U relaxation, 2 runs (10 atoms, spin-polarised): 16 s (81 k-points, 7 steps) and 17 s (196 k-points, 5 steps) on 16 vCPUs (AMD EPYC).", "PBEsol+U single point with band energies, 2 runs (10 atoms, 196 k-points, spin-polarised): 11 s (bands at 32 k-points) and 14 s (bands at 92 k-points) on 16 vCPUs (AMD EPYC).", "PBEsol+U single point with band energies (10 atoms, 196 k-points, bands at 15 k-points, spin-polarised): 24 s on 4 vCPUs (AMD EPYC).", "PBEsol+U DFPT permittivity and Born charges with their ground state, 2 runs (10 atoms, spin-polarised): 9.0 min (196 k-points, 840-point k-mesh for the field's response in a reduced basis) and 2.3 h (648 k-points) on 32 vCPUs (Intel Xeon).", "phonopy, phonon spectrum and thermal properties from given force constants (10 atoms): 3 s on 4 vCPUs (AMD EPYC).", "phonopy, phonon density of states from given force constants (10 atoms): 3 s on 4 vCPUs (AMD EPYC).", "phonopy, phonon dispersion from given force constants (10 atoms): 2 s on 4 vCPUs (AMD EPYC).", "Together these used 98 vCPU-hours."]}}